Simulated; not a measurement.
{"formula": "LiPaCSe", "space_group": "R-3m", "property": "effective masses", "method": {"name": "r²SCAN without spin–orbit coupling or phonons, as the bare bands' conductivity masses, averaged over each edge's carriers at 300 K", "program": "The DFT code and BoltzTraP2 26.3.1", "known_error": "We have no test on f bands, whose masses depend strongly on the functional."}, "notes": ["A carrier's mass is the harmonic mean over directions.", "The distance to the next band is the least at one k-point, among the states within 0.1 eV of the edge.", "Values are capped at 50 mₑ. A heavier mass is only rough, and the interpolation's noise can make it far too light.", "In reality an actinide's 5f bands are much changed by spin–orbit coupling and by correlation, which are left out, so the figures for any edge that is made of them are only a rough guide.", "Coordinates of k are in the reciprocal axes of the conventional cell.", "The remaining notes are on the crystal's structure and ground state.", "Few compounds of Pa have been made, so a missing competing phase is likelier than usual."], "caution": "Some of these results are doubtful; see the notes after them.", "values": {"electron_mass_mₑ": 1.3, "electron_masses_by_direction_mₑ": {"in the ab plane": 1.6, "along c": 0.93}, "electron_density_of_states_mass_mₑ": 1.2, "effective_density_of_conduction_states_at_300_K_per_cm3": 3.5e+19, "conduction_bottom_at": "Γ", "distance_to_the_next_conduction_band_eV": 0.63, "hole_mass_mₑ": 1.2, "hole_masses_by_direction_mₑ": {"in the ab plane": 0.81, "along c": "over 50"}, "hole_density_of_states_mass_mₑ": 3.5, "effective_density_of_valence_states_at_300_K_per_cm3": 1.7e+20, "valence_top_at": "near k = (0.33, 0.33, 0.25)", "distance_to_the_next_valence_band_eV": 1.04}, "structure": {"cell": {"a": 3.994, "c": 31.374}, "sites": [["Li", "6c", 0, 0, 0.195], ["Pa", "6c", 0, 0, 0.3785], ["C", "6c", 0, 0, 0.3048], ["Se", "6c", 0, 0, 0.111]], "relaxed_in": "r²SCAN", "starting_structure": "a calculated one from the Alexandria database"}, "ground_state": {"method": "r²SCAN", "program": "dft", "energy_above_hull_meV_per_atom": 7, "magnetic_order": "none"}, "notes_on_the_results": {"notes": ["Holes, whose edge lies at a point near k = (0.33, 0.33, 0.25): 0.81 mₑ in the ab plane and 6400 along c, with a harmonic mean of 1.21. Their density-of-states mass, with all bands and valleys, is 3.52 mₑ. At the edge's own wavevector, the next band lies 1.35 eV lower. Among the states within 0.1 eV of the edge, that vertical distance falls to about 1.04 eV.", "The gap of these bands, 0.58 eV, is well under HSE06's with spin–orbit coupling, 1.04, so their edges may be other states than the real ones, or have other shapes.", "The remaining notes are on the crystal's structure and ground state.", "At its size, the gap in r²SCAN is typically 20 to 40% too narrow, by our tests, and can be under half the real one."]}, "run_times": {"this_property": ["r²SCAN single point with band energies, 3 runs (8 atoms, 169 k-points): from 8 s (bands at 49 k-points) to 12 s (bands at 129 k-points) on 4 vCPUs, summing to 28 s.", "r²SCAN single point with band energies, 3 runs (8 atoms, 169 k-points): from 11 s (bands at 224 k-points) to 13 s (bands at 320 k-points) on 16 vCPUs (Intel Xeon), summing to 36 s.", "BoltzTraP2, band interpolation and Boltzmann transport (8 atoms, 2 bands, 362 irreducible k-points): 3 s on 4 vCPUs (AMD EPYC).", "Together these used 12 vCPU-minutes."]}}